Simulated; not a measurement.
{"formula": "Y3Se", "space_group": "R-3m", "property": "electric field gradients and quadrupole couplings", "method": {"name": "r²SCAN+rVV10", "program": "dft", "known_error": "In our tests on 74 crystals, none a known magnet or with a U, 83 quadrupole couplings lay typically 10% from the measured ones, but small ones can be far off, and in four salts with nearly degenerate d orbitals Fe's Mössbauer splittings were mostly 1.6 to 3 times too large."}, "notes": ["The gradients are for atoms at rest. Vzz is the tensor's principal value of largest size. A site's number counts its element's sites in the structure's order.", "The gradients are those of the magnetic state, whose order, uneven filling of the orbitals or slight distortion can give a site a gradient or an asymmetry that the structure's symmetry forbids. Where it makes a site's atoms differ, the largest is given.", "The remaining notes are on the crystal's structure and ground state.", "r²SCAN+rVV10 can give a metal moments that are too large, or that the real one lacks, and can choose the wrong order."], "caution": "Some of these results are doubtful; see the notes after them.", "values": {"sites": {"Y1": {"Vzz_1e21_V_per_m2": 0.36, "asymmetry": 0.0}, "Y2": {"Vzz_1e21_V_per_m2": -1.58, "asymmetry": 0.0}, "Se": {"Vzz_1e21_V_per_m2": 3.33, "asymmetry": 0.0, "Vzz_axis": "along c"}}}, "structure": {"cell": {"a": 3.793, "c": 28.628}, "sites": [["Y", "3a", 0, 0, 0], ["Y", "6c", 0, 0, 0.2317], ["Se", "3b", 0, 0, 0.5]], "relaxed_in": "r²SCAN+rVV10", "starting_structure": "a calculated one from the Alexandria database"}, "ground_state": {"method": "r²SCAN+rVV10", "program": "dft", "energy_above_hull_meV_per_atom": 42, "magnetic_order": "antiferromagnetic"}, "notes_on_the_results": {"notes": ["By Löwdin's projections, Se's p orbital along the axis of Vzz holds 1.53 electrons, and the two across it 1.58 each on average. These counts move charge from anions to cations, so they compare only between sites with like neighbours, and to about 0.03 electron. In our tests an imbalance of under 0.2 electron followed the gradient poorly.", "At Y1 and Y2, a coarser mesh of k-points may change the gradient by up to a quarter, or by 0.04 × 10²¹ V/m² where it is small."]}, "run_times": {"this_property": ["r²SCAN+rVV10 single point with electric field gradients, 2 runs (8 atoms, spin-polarised): 56 s (1,058 k-points) and 69 s (1,936 k-points) on 16 vCPUs (AMD EPYC).", "r²SCAN+rVV10 single point (8 atoms, 392 k-points, spin-polarised): 35 s on 16 vCPUs (AMD EPYC).", "Together these used 43 vCPU-minutes."]}}